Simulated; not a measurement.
{"formula": "YPdGe2", "space_group": "Cmcm", "property": "relaxed structure and formation energy", "method": {"name": "r²SCAN", "program": "dft", "known_error": "On alloys and other crystals with few anions or none in our tests, it missed measured formation enthalpies by 0.05 eV per atom and volumes by 1.5% on average. Its competing phases and elements may have used any of our builds. Put on one zero, their energies agreed within 0.13 meV per atom in nine of ten, but about one magnetic run in fifty ended in another state."}, "notes": ["A learned potential took the relaxation's first steps, and DFT finished it. No distortion of lower symmetry was looked for, except any that an order of spins or orbitals brings, so the crystal may be unstable against one.", "The hull is built from a list of measured and predicted phases of these elements, in the same method. Most of those were relaxed by a learned potential and then loosely by DFT, which in a few left the potential's cell as it was.", "In our tests the cohesive energies of 22 transition metals missed by 0.4 eV per atom on average, and a compound carries its elements' errors in proportion.", "The states at the Fermi level are averaged over about 0.1 eV.", "A label such as Ge1 counts that element's sites, in the structure's order.", "The formation energy is relative to hcp Y (ferromagnetic in r²SCAN, unlike the real metal; the moments lower that metal by about 40 meV per Y atom), fcc Pd (ferromagnetic in r²SCAN, unlike the real metal; the moments lower that metal by about 10 meV per Pd atom) and diamond Ge."], "structure": {"cell": {"a": 4.037, "b": 18.209, "c": 4.217}, "sites": [["Y", "4c", 0, 0.1008, 0.25], ["Pd", "4c", 0, 0.3322, 0.25], ["Ge", "4c", 0, 0.4647, 0.25], ["Ge", "4c", 0, 0.7473, 0.25]], "relaxed_in": "r²SCAN", "before_relaxation": {"source": "a calculated one from the Open Quantum Materials Database", "space_group": "Cmcm", "cell": {"a": 4.022, "b": 18.04, "c": 4.362}, "sites": [["Y", "4c", 0, 0.1032, 0.25], ["Pd", "4c", 0, 0.3315, 0.25], ["Ge", "4c", 0, 0.4663, 0.25], ["Ge", "4c", 0, 0.744, 0.25]]}}, "values": {"formation_energy_eV_per_atom": -0.759, "energy_above_hull_meV_per_atom": 45, "cohesive_energy_eV_per_atom": 4.75, "band_gap_eV": 0.0, "states_at_fermi_level_per_eV_per_atom": 0.3, "unenhanced_sommerfeld_coefficient_mJ_per_K2_per_mol_of_atoms": 0.7, "density_g_per_cm3": 7.3, "volume_Å3_per_atom": 19.37, "magnetic_order": "none", "dimensions_of_bonding": 3, "is_polar": false, "nearest_neighbours_Å": {"Pd–Ge": 2.41, "Y–Ge": 3.15}, "neighbours": {"Y": "10 Ge at 3.15 to 3.48 Å and 4 Pd at 3.16 Å", "Pd": "5 Ge (1 at 2.41, 2 at 2.54 and 2 at 2.56 Å) and 4 Y at 3.16 Å", "Ge1": "1 Pd at 2.41 Å, 2 Ge at 2.47 Å and 6 Y (4 at 3.15 and 2 at 3.20 Å)", "Ge2": "4 Pd (2 at 2.54 and 2 at 2.56 Å), 4 Ge at 2.92 Å and 4 Y (2 at 3.34 and 2 at 3.48 Å) [distorted cuboctahedron]"}, "lowest_mixture_of_other_formulas": [{"formula": "Y2PdGe6", "space_group": "Cmce", "share_of_atoms": 0.375, "formation_energy_eV_per_atom": -0.611, "structure_is_by_analogy": true}, {"formula": "Y5Pd4Ge6", "space_group": "Immm", "share_of_atoms": 0.312, "formation_energy_eV_per_atom": -1.002, "structure_is_by_analogy": true}, {"formula": "YPd2Ge2", "space_group": "I4/mmm", "share_of_atoms": 0.312, "formation_energy_eV_per_atom": -0.837, "structure_is_by_analogy": true}], "energy_above_that_mixture_meV_per_atom": 45}, "notes_on_the_results": {"notes": ["Another structure of this formula, one from the Materials Project in space group Immm, lies 38 meV per atom below the crystal. That structure has a formation energy of −0.797 eV per atom and 19.3 Å³ per atom, and is listed with 16 atoms in its primitive cell. On its own mesh of k-points, that structure's gap is zero in r²SCAN.", "The relaxed crystal is itself among the listed phases, one built by analogy with a form of NdPdGe₂.", "No lower state came from starting with parallel spins."]}, "run_times": {"relaxation_and_ground_state": ["The learned potential PET-MAD, first guess at the structure, which DFT may not use (8 atoms): 14 s on 4 vCPUs (AMD EPYC).", "r²SCAN single point, 5 runs (8 atoms): from 8 s (200 k-points, light settings) to 20 s (576 k-points) on 4 vCPUs, summing to 59 s.", "r²SCAN relaxation, 2 runs (8 atoms): 9 s (576 k-points, 4 steps) and 12 s (270 k-points, 8 steps) on 16 vCPUs.", "r²SCAN single point with band energies (8 atoms, 320 k-points, bands at 254 k-points): 15 s on 16 vCPUs (Intel Xeon).", "Together these used 14 vCPU-minutes."]}}